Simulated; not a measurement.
{"formula": "PdI2Br", "space_group": "Pmmn", "property": "optical response and colour of a metal", "method": {"name": "r²SCAN+rVV10", "program": "dft", "known_error": "In our tests on 21 metals, its reflectance near 633 nm missed the measured one by 4 percentage points in the median, but by 19 to 28 in copper, TiN and AuAl₂, and in an earlier test by 38 in VN."}, "notes": ["The spectrum is that of independent particles, without local fields or spin–orbit coupling. The free electrons' damping isn't calculated, but taken as 0.1 eV. The transitions between bands are smeared by 0.1 eV, and their lifetimes, which would smooth peaks and dips, are left out.", "A reflectance is a flat surface's at normal incidence, and the colour is that of its mirror reflection in daylight. They and ε are means over polarisations. The film is free-standing and has that mean ε, and the sunlight is AM1.5G. The sphere is far smaller than the wavelength, and a value for a range is a mean over photon energy. The dip is the lowest clear local minimum from 390 to 750 nm, and its place is only rough.", "Local fields would change ε most for light polarised perpendicular to its layers.", "The lowest plasmon is taken as the first energy at which ε₁ rises through zero with an ε₂ under 2, or under 5 if that zero is sharp. The strongest peak of energy loss can lie far higher."], "caution": "The crystal's structure or ground state is in some doubt; see the notes after the results.", "structure": {"origin_choice": 2, "cell": {"a": 3.797, "b": 5.725, "c": 10.882}, "sites": [["Pd", "2a", 0.25, 0.25, 0.2434], ["I", "2b", 0.25, 0.75, 0.2442], ["I", "2b", 0.25, 0.75, 0.5871], ["Br", "2b", 0.25, 0.75, 0.9129]], "relaxed_in": "r²SCAN+rVV10", "starting_structure": "a calculated one from the Alexandria database"}, "values": {"unscreened_plasma_energy_of_free_electrons_eV": 3.28, "least_unscreened_plasma_energy_over_polarisations_eV": 1.41, "polarisation_of_plasmon_and_onset": "along b", "lowest_plasmon_eV": 3.48, "interband_onset_eV": null, "width_of_clear_window_above_plasmon_eV": 1.18, "reflectance_percent": {"450 nm": 37, "550 nm": 46, "633 nm": 54, "650 nm": 56}, "permittivity_at_633_nm": {"ε1": -3.2, "ε2": 5.8}, "dip_in_reflectance": {"wavelength_nm": 440, "reflectance_percent": 36}, "interband_ε2": {"0.5 eV": 24, "0.75 eV": 10, "1 eV": 20, "1.25 eV": 18, "1.5 eV": 10, "2 eV": 5.2, "3 eV": 5.6, "5 eV": 1.7}, "plasmonic_quality_−ε1/ε2_at_633_nm": 0.55, "colour_CIELAB": {"L*": 73, "a*": 5, "b*": 11, "C*": 12}, "sunlight_absorbed_by_an_opaque_piece_percent": 47, "daylight_through_a_10_nm_film_percent": 60, "width_of_hyperbolic_range_eV": 0.51, "absorption_of_a_small_sphere_in_water_um2_per_um3": {"400 to 700 nm": 43, "700 to 1350 nm": 7.6}, "mean_interband_ε2_from_800_to_2500_nm": 16}, "ground_state": {"method": "r²SCAN+rVV10", "program": "dft", "energy_above_hull_meV_per_atom": 49, "magnetic_order": "none"}, "notes_on_the_results": {"notes": ["The free electrons' plasma energy is 3.28 eV (2.6 along a, 4.9 along b and 1.4 along c). The plasmon is given for light polarised along b, where the crystal conducts best. With the transitions between bands, the lowest plasmon lies at 3.48 eV, where that polarisation's ε₁ rises through zero and ε₂, with the free electrons' part, is 0.54. By axis, the lowest plasmons are: 4.07 eV (a zero at 0.68 eV is too damped) along a, 3.48 eV along b and none under 8 eV (a zero at 0.33 eV is too damped) along c.", "Up to 8 eV, the mean ε₂ of the transitions between bands has local peaks of 21 at 1.1 eV, 6.3 at 2.8 eV and 2.2 at 5.5 eV. For light polarised along b, the ε₂ of the transitions between bands is already over 1 at 0.3 eV, the lowest energy that is looked at, so no onset is given. But it falls under 1 higher up. Counting only energies below 5 eV, it stays there longest from 3.19 eV, and that stretch ends at 4.66 eV. It stays under 1 from the plasmon up to 4.66 eV, which is a clear window of 1.18 eV.", "At 633 nm, by axis, ε is 2.5 + 7.1i along a, −5.4 + 3.5i along b and −6.8 + 6.9i along c. Depending on the polarisation, it reflects 31% along a, 68% along b and 63% along c, a contrast of 37 points.", "Between 0.5 and 5 eV, a small sphere of it in water absorbs with its most prominent peak at 3.08 eV, where its cross-section for each volume is 60 μm² per μm³ and ε is −1.7 + 1.8i for the polarisation that absorbs most. The sphere's plasmon needs ε₁ near −3.5 and a small ε₂.", "From 0.48 eV to 0.99 eV the crystal is hyperbolic: ε₁ is negative for one polarisation and positive for another, and in both larger in size than ε₂. The loss matters least at 0.80 eV, where ε is 7.0 + 12i along a, −48 + 16i along b and 28 + 9.5i along c. Its lower end is set by the positive ε₁, and just beyond it ε is 12 + 12i along c. Its upper end is set by the positive ε₁, and just beyond it ε is 32 + 32i along c.", "The remaining notes are on the crystal's structure and ground state.", "The crystal's relaxation moved far from the starting structure.", "The crystal's relaxation began in space group P2_1/m with 8 atoms in the primitive cell, and ended within 0.03 Å of the higher symmetry of space group Pmmn.", "In our runs, under 1% of the halogen-rich crystals that began from a measured structure were metals without moments. So the real crystal may distort, split its valences or take moments, and have a gap, though HSE06 seldom opened one in such a metal's own structure."]}, "run_times": {"this_property": ["r²SCAN+rVV10 single point with independent-particle optics (8 atoms, 252 k-points, 126-point k-mesh for the optics, 137 bands, k·p interpolation between the k-points): 61 s on 16 vCPUs (Intel Xeon)."]}}